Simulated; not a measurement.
{"formula": "RuCuZnGa", "space_group": "Pmmm", "property": "Mössbauer parameters", "of": {"nucleus": "99Ru"}, "method": {"name": "r²SCAN", "program": "dft", "known_error": "In our tests its isomer shifts missed 11 measured ones by 0.06 mm/s on average, of a range of 1.9."}, "notes": ["The parameters are for atoms at rest. Velocities are for the γ ray of 89.4 keV. The coupling is eQVzz, for the excited level's tabulated quadrupole moment Q of +231 mb (Stone, IAEA, INDC(NDS)-0833, 2021).", "The isomer shift is against Ru metal, from the density at the nucleus by a straight line that is fitted to the measured shifts of 11 sites. Four of those are complex ions, which we calculated in salts of our own choice. We haven't compared this nucleus's calculated couplings with measured ones."], "values": {"sites": {"Ru": {"isomer_shift_mm_per_s": -0.62, "quadrupole_coupling_mm_per_s": -0.18, "Vzz_1e21_V_per_m2": -2.28, "asymmetry": 0.14, "Vzz_axis": "along c"}}}, "structure": {"cell": {"a": 3.142, "b": 4.023, "c": 4.141}, "sites": [["Ru", "1a", 0, 0, 0], ["Cu", "1g", 0, 0.5, 0.5], ["Zn", "1d", 0.5, 0, 0.5], ["Ga", "1f", 0.5, 0.5, 0]], "relaxed_in": "r²SCAN", "starting_structure": "a calculated one from the Alexandria database"}, "ground_state": {"method": "r²SCAN", "program": "dft", "energy_above_hull_meV_per_atom": 19, "magnetic_order": "none"}, "notes_on_the_results": {"notes": ["By Löwdin's projections, Ru's d orbitals hold 7.79 electrons, and dxy + dx²−y² − (dxz + dyz)/2 − dz² is −0.21, with z along the axis of Vzz. These counts move charge from anions to cations, so they compare only between sites with like neighbours, and to about 0.03 electron. A positive imbalance makes Vzz more positive, but uneven p orbitals, which aren't counted, often outweigh it."]}, "run_times": {"this_property": ["r²SCAN single point with electric field gradients, 2 runs (4 atoms): 13 s (7,410 k-points) and 32 s (19,000 k-points) on 16 vCPUs (AMD EPYC).", "r²SCAN single point (4 atoms, 3,960 k-points): 42 s on 4 vCPUs (AMD EPYC).", "Together these used 15 vCPU-minutes."]}}